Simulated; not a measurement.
{"formula": "CrN", "space_group": "Pmmn", "property": "the elastic constants, and the bulk, shear and Young's moduli", "method": {"name": "small strains, starting from the crystal as relaxed in PBE+D3", "program": "our DFT code", "run_in": "PBE+D3", "as_run": ["Our DFT code strained the relaxed crystal, in PBE+D3."], "by_quantity": ["elastic constant C₁₁, elastic constant C₁₂, elastic constant C₁₃, elastic constant C₃₃, elastic constant C₄₄, elastic constant C₆₆: PBE+D3; in the listed cell's axes, as a mean over any domains of the calculated Pmmn structure"], "in_general": "The cell is strained slightly along each independent direction, its atoms are relaxed, and the elastic constants are read from the stresses, in the ground state's own method and magnetic order. The moduli are Hill's means for a dense polycrystal at 0 K. They say how a perfect crystal gives at first, and nothing of when it yields or breaks. Our DFT code, VASP or ABINIT gives the forces and stresses, and our own scripts fit the constants to them. Outside our DFT code they also relax the atoms, and they correct VASP's stress for its cutoff."}, "notes": ["Our DFT code strained the relaxed crystal, in PBE+D3."], "structure": {"origin_choice": 2, "cell": {"a": 2.976, "b": 4.052, "c": 2.831}, "sites": [["Cr", "2a", 0.25, 0.25, 0.2034], ["N", "2b", 0.25, 0.75, 0.2874]], "relaxed_in": "PBE+D3", "starting_structure": "a measured one from the Crystallography Open Database"}, "values": {"bulk_modulus_in_GPa": 264, "shear_modulus_in_GPa": 159, "Young's_modulus_in_GPa": 397}, "notes_on_the_results": {"notes": ["Elastic constants in GPa (atoms relaxed under strains of about 2%, x along a and y in the plane of a and b): C₁₁ = 555, C₁₂ = 102, C₁₃ = 215, C₂₂ = 543, C₂₃ = 101, C₃₃ = 458, C₄₄ = 96.4, C₅₅ = 245, C₆₆ = 125.", "A polycrystal, by Hill's mean: bulk modulus 264 GPa, shear modulus 159 GPa, Young's modulus 397 GPa, Poisson's ratio 0.25."]}, "run_times": {"this_calculation": ["Our DFT code, PBE+D3 relaxation in a fixed cell for the elastic constants, 7 runs (8 atoms, 4,692 k-points, spin-polarised): from 77 s (4 steps) to 3.3 min (5 steps) on 16 vCPUs (Intel Xeon), summing to 18 min."]}}